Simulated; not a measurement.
{"formula": "Fe2Ir3", "space_group": "R-3m", "property": "electric field gradients and quadrupole couplings", "method": {"name": "r²SCAN", "program": "dft", "known_error": "In our tests on 74 crystals, none a known magnet or with a U, 83 quadrupole couplings lay typically 10% from the measured ones, but small ones can be far off, and in four salts with nearly degenerate d orbitals Fe's Mössbauer splittings were mostly 1.6 to 3 times too large."}, "notes": ["Spin–orbit coupling is left out, which can move the gradients at and beside Ir. In our tests it moved some heavy elements' by next to nothing, and Bi's in Bi₂Se₃ by over half.", "The gradients are those of the magnetic state, whose order, uneven filling of the orbitals or slight distortion can give a site a gradient or an asymmetry that the structure's symmetry forbids. An NQR line leaves out the hyperfine field of that order, which would split it.", "The remaining notes are on the crystal's structure and ground state.", "r²SCAN puts the magnetic metals Cr, Fe and Co too low in energy beside many of their compounds, so one that has been made can seem unstable, most of all where that element is among its competing phases.", "r²SCAN can give a metal moments that are too large, or that the real one lacks, and can choose the wrong order."], "caution": "Some of these results are doubtful; see the notes after them.", "structure": {"cell": {"a": 2.697, "c": 32.188}, "sites": [["Fe", "6c", 0, 0, 0.3991], ["Ir", "3a", 0, 0, 0], ["Ir", "6c", 0, 0, 0.2025]], "relaxed_in": "r²SCAN", "starting_structure": "a calculated one from the Alexandria database"}, "values": {"sites": null}, "ground_state": {"method": "r²SCAN", "program": "dft", "energy_above_hull_meV_per_atom": 88, "magnetic_order": "antiferromagnetic"}, "notes_on_the_results": {"notes": ["The gradients are for atoms at rest. Vzz is the tensor's principal value of largest size, in 10²¹ V/m², and η its asymmetry. C_Q is the size of eQVzz/h, for ¹⁹¹Ir, which has spin 3/2 and Q = +816 mb (Stone, IAEA, INDC(NDS)-0833, 2021). A site's number counts its element's sites in the structure's order. None is given as a value, since a gradient at Ir didn't settle.", "At Ir1, Vzz = +7.83 along c and η = 0, so ¹⁹¹Ir has C_Q = 154 MHz and its NQR line at 77.2 MHz.", "The gradient at Ir2 didn't settle, since its Vzz of about +0.46 changes by 0.31 on a coarser mesh of k-points.", "By Löwdin's projections, Ir1's d orbitals hold 8.02 electrons, and dxy + dx²−y² − (dxz + dyz)/2 − dz² is −0.21, with z along the axis of Vzz. These counts move charge from anions to cations, so they compare only between sites with like neighbours, and to about 0.03 electron. A positive imbalance makes Vzz more positive, but uneven p orbitals, which aren't counted, often outweigh it.", "Vzz at other sites: Fe −2.83.", "At another element's site that isn't called unsure, a coarser mesh of k-points may change the gradient by up to a quarter, or by 0.04 × 10²¹ V/m² where it is small."]}, "run_times": {"this_property": ["r²SCAN single point with electric field gradients, 2 runs (5 atoms, spin-polarised, 800 eV cutoff): 1.8 min (3,125 k-points) and 3.5 min (6,534 k-points) on 16 vCPUs (AMD EPYC).", "r²SCAN single point (5 atoms, 1,568 k-points, spin-polarised): 1.7 min on 4 vCPUs (AMD EPYC).", "Together these used 92 vCPU-minutes."]}}